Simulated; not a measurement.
{"step": "TiCl4* + AlH2* → AlH2Cl* + TiCl3*", "face": "γ-TiAl(110)", "about": "Part of a network of reactions for the thermal atomic layer deposition of TiAl on itself. The slab was cut from the crystal at rev-vdW-DF2's lattice (a = 2.808, c = 4.064 Å), and is 8.4 Å thick, with its lowest 57% of atoms held and Al outermost. Its indices are those of the usual four-atom cell, whose a is √2 times that one. In rev-vdW-DF2 it had the lowest surface energy, by only 1 to 3%, of 8 endings of 5 low-index faces that aren't polar, each in its smallest cell, at chemical potentials midway between those of the film's equilibria with its two neighbouring solids. In rev-vdW-DF2's tests of this slab with Cl, CO and an adatom, a finer k-mesh than the energies' moved an energy of adsorption by up to 0.02 eV (1.3%), a wider cell (where the site was the same) by 0.02 eV (1.4%), and more held layers by 0.09 eV (6.0%), where the percentages are of those energies' mean size. The film is taken to be this form of the crystal, though it may grow in another, or be amorphous. The clean slab has no moment in rev-vdW-DF2, but r²SCAN+rVV10 has a magnetic state that is 5 meV an atom lower, which isn't used.", "method": "Plane-wave PAW DFT in our DFT code. rev-vdW-DF2 made the structures and vibrations, from starts that learned potentials proposed, and r²SCAN+rVV10, optB88-vdW and RPBE are single points on those structures. optB88-vdW is close kin to rev-vdW-DF2, so their agreement shows little, and RPBE has no dispersion, so it binds large fragments too weakly. A star marks what is adsorbed. Each fragment is alone in its cell on a clean face, where a film that grows is crowded and rough. Energies are electronic, with no zero-point energy unless they say so. The slab is Al48Ti36, with its lowest 48 atoms held, in a cell of 1.37 nm² by 25 Å, with a dipole correction. Its k-mesh is 2×2 shifted for structures and 3×3 for energies, which are extrapolated from a Gaussian smearing of 0.2 eV. Each energy had a search for lower electronic states. rev-vdW-DF2's also tested for a magnet, and the other methods have spin only where it found one. Wavenumbers are with the slab held still, so by the reduced mass the stretch of a bond to one of its atoms is too low, by up to about half where that atom is much the lighter. Reactants and products are each at their lowest found, and apart, from runs that aren't among those timed here. For a metal complex that any cycle doses, a whole silane, H2, O2, O3 and N2O, that is only among the forms in which it lands from the gas. Atoms count as bonded within 1.22 times the sum of their covalent radii plus 0.1 Å, and hollows of different stacking aren't told apart.", "search": "The learned potential PET-MAD began 18 scans and 40 guesses with the bonds half made, and refined the lowest, which it also tried at 24 other places. Another learned potential climbed from 32 copies of the lowest tops. DFT tried 2 of the lowest paths, and a lower one may exist. Moves between sites and conformers are taken to be faster than the step. One calculator jumped between all these structures, which is the likely cause of any warning on its trajectory's energy.", "known_errors": ["Against 15 barriers of small molecules on Ru, Rh, Ir and NiAl, derived from measurements (three are those of functionals that match molecular beams, one of them RPBE), the mean absolute error was 0.41 eV (46% of the mean size) in rev-vdW-DF2, 0.50 (55%) in r²SCAN+rVV10, 0.35 (39%) in optB88-vdW and 0.16 (18%) in RPBE. On average rev-vdW-DF2 put the 7 from the gas 0.56 eV (77%) too low, the 5 splittings on the surface 0.29 eV (31%) too low and the 3 recombinations 0.28 eV (22%) too high. In rev-vdW-DF2, 29 differences between them of over 0.2 eV (0.87 on average) were 58% off, and 86% had the right sign. So rev-vdW-DF2 missed our pass mark (0.2 eV and 25%, with differences under 50% off and 85% right in sign). RPBE met it. Trends between faces are barely tested. No measured case had a halogen, a precursor or a large ligand, or was on Mo or a silicide.", "In all 26 whole reactions that were checked against tabulated enthalpies (of metal halides, carbonyls and RuO₄), all four methods put the way from the gaseous precursor to the film too far uphill, by a mean 1.6 to 1.9 eV a molecule (47% to 57% of the mean size). Their spread doesn't show this error, and how it's shared among the steps is unknown.", "A random 162 steps were searched again on PET-MAD alone, about three times as hard and from another seed. In rev-vdW-DF2 its top was over 0.1 eV lower (about 14% of a typical barrier) in 24, and that much higher in 11. Only 10 of the lower ones were converged saddles that lead to the products, and those were at most 0.5 eV lower.", "As a test of the program alone, VASP made r²SCAN+rVV10 single points on the same structures for 1099 steps of smaller fragments without spin. Its barriers differed from our DFT code's by a mean 0.004 eV (0.6% of their mean size), and by at most 0.03."], "outcome": "The top is a saddle that was converged on DFT's forces, with a negative curvature along its mode. DFT relaxations from its two sides gave the structures before and after it. Those could stop at 0.05 eV/Å, so either may be a shelf and no true minimum.", "top_above_the_reactants_eV": {"rev-vdW-DF2": 0.39, "r²SCAN+rVV10": 0.4, "optB88-vdW": 0.4, "RPBE": 0.39, "range": "0.01 eV, 3% of their mean size (0.01 eV without RPBE)"}, "reaction_energy_eV": {"rev-vdW-DF2": 0.0, "r²SCAN+rVV10": 0.02, "optB88-vdW": 0.03, "RPBE": -0.13, "range": "0.16 eV, of values near zero (0.03 eV without RPBE)", "signs": "too near zero to tell"}, "rates": {"about": "By transition-state theory, at kT/h over the highest in free energy of the top and the two sides, with no tunnelling, diffusion or count of equivalent paths. Where two fragments meet, a constant is per site, and is to be multiplied by both coverages. The adsorbate's atoms vibrate harmonically on a rigid slab, with imaginary modes and those under 50 cm⁻¹ raised to that, which understates the entropy of what is loosely bound.", "°C": [200, 300, 400], "forward": {"rev-vdW-DF2_zero_point_change_to_the_top_eV": -0.01, "rev-vdW-DF2_prefactor_over_the_top_at_300_°C_per_s": "6.8e+12", "log10_rate_constant_per_s": {"rev-vdW-DF2": [8.7, 9.5, 10.0], "r²SCAN+rVV10": [8.6, 9.4, 9.9], "optB88-vdW": [8.7, 9.4, 9.9], "RPBE": [8.7, 9.5, 10.0], "range": [0.1, 0.1, 0.1], "range_without_RPBE": [0.1, 0.1, 0.1]}}, "backward": {"rev-vdW-DF2_zero_point_change_to_the_top_eV": -0.04, "rev-vdW-DF2_prefactor_over_the_top_at_300_°C_per_s": "9.7e+11", "log10_rate_constant_per_s": {"rev-vdW-DF2": [8.1, 8.8, 9.3], "r²SCAN+rVV10": [8.3, 8.9, 9.4], "optB88-vdW": [8.4, 9.1, 9.5], "RPBE": [6.9, 7.8, 8.4], "range": [1.5, 1.3, 1.1], "range_without_RPBE": [0.3, 0.3, 0.2]}}}, "in_rev-vdW-DF2": {"apart": {"TiCl4*": "Ti to 4 Al and 1 Ti; Cl to 1 Al (×4)", "AlH2*": "Al to 4 Al and 1 Ti; H to 1 Al", "AlH2Cl*": "Al to 4 Al and 1 Ti; H to 1 Al and 2 Ti; H to 1 Al", "TiCl3*": "Ti to 4 Al and 1 Ti; Cl to 1 Al (×3)"}, "along_the_path": {"before": {"eV_against_the_top_on_the_structures_mesh": -0.35, "parting_Ti1–Cl4_Å": 2.42, "forming_Cl4–Al6_Å": 3.16, "bonded": "Ti to 4 Al and 1 Ti; Cl to 1 Al (×4); Al to 3 Al and 1 Ti; H to 1 Al"}, "top": {"eV_against_the_top_on_the_structures_mesh": 0.0, "parting_Ti1–Cl4_Å": 3.5, "forming_Cl4–Al6_Å": 2.3, "bonded": "Ti to 4 Al and 1 Ti; Cl to 1 Al (×4); Al to 3 Al and 1 Ti; H to 1 Al"}, "after": {"eV_against_the_top_on_the_structures_mesh": -0.19, "parting_Ti1–Cl4_Å": 4.91, "forming_Cl4–Al6_Å": 2.16, "bonded": "Ti to 4 Al and 1 Ti; Cl to 1 Al (×3); Al to 4 Al and 1 Ti; H to 1 Al (×2)"}}, "at_the_top": {"bonds_to_the_slab_Å": {"Ti1–Ti(s)": [2.68], "Ti1–Al(s)": [2.84, 2.92, 2.92, 3.04], "Cl2–Al(s)": [2.35], "Cl3–Al(s)": [2.39], "Cl4–Al(s)": [2.54], "Cl5–Al(s)": [2.52], "Al6–Al(s)": [2.59, 2.76, 2.91], "Al6–Ti(s)": [2.75], "H8–Al(s)": [1.75]}, "own_bonds_Å": {"Ti1–Cl2": 2.42, "Ti1–Cl3": 2.38, "Ti1–Cl5": 2.33, "Cl4–Al6": 2.3, "Al6–H7": 1.63, "Al6–H8": 1.76}, "bader_charge_e": -2.14, "bader_charges_e": {"Ti1": 1.16, "Cl2": -0.75, "Cl3": -0.74, "Cl4": -0.85, "Cl5": -0.71, "Al6": 1.36, "H7": -0.72, "H8": -0.88}, "work_function_eV": {"clean": 4.29, "with_it": 4.78}, "d_band_centre_of_the_bonded_atoms_when_clean_eV": 1.13, "largest_move_of_a_slab_atom_Å": 0.17, "wavenumbers_cm-1": "51i 57 76 78 97 114 128 133 138 149 161 166 189 246 281 292 327 349 390 483 627 1203 1277 1687", "structure_Å": "Ti1 0.00 0.00 1.52; Cl2 -1.69 -1.48 2.41; Cl3 1.70 -1.41 2.44; Cl4 2.91 1.68 2.50; Cl5 -1.12 1.84 2.43; Al6 3.99 3.40 1.40; H7 5.18 4.03 2.30; H8 2.61 4.43 1.74; Ti(s) 0.08 0.11 -1.16; Al(s) 2.20 1.51 0.08; Al(s) -2.01 1.55 0.09; Al(s) 2.20 -1.30 0.10; Al(s) -2.08 -1.30 0.10; Ti(s) 4.12 2.94 -1.32; Al(s) 1.98 4.39 0.10; Al(s) 6.20 4.33 0.04"}}, "doubts": ["Some of these results are doubtful; see the notes after them."], "notes_on_the_results": {"doubts": ["AlH2Cl* is 0.14 eV higher in rev-vdW-DF2 in the lowest pose found with no bond past the usual limit.", "TiCl3* has a moment, but r²SCAN+rVV10 would make the whole slab a magnet. So that method ran without spin, and its energy includes rev-vdW-DF2's change with spin, of -0.01 eV.", "TiCl3* has a moment in RPBE that differs from rev-vdW-DF2's by over 2 μB, so that energy may include the slab's own magnetism."]}, "run_times": ["a search for a fragment's poses with the learned potential PET-MAD (89 atoms): 2,151 s on 16 vCPUs (Intel Xeon).", "a search for a step's saddles with the learned potential PET-MAD (92 atoms): 1,660 s on 16 vCPUs (AMD EPYC).", "rev-vdW-DF2 search for a saddle and its ends in our DFT code, with the learned potential PET-MAD choosing the steps (92 atoms): 659 s on 16 vCPUs (AMD EPYC).", "rev-vdW-DF2 relaxation of a slab in our DFT code (84 atoms): 24 s on 16 vCPUs (AMD EPYC).", "rev-vdW-DF2 single point on a slab in our DFT code, with a search for lower electronic states, 3 runs (84 to 92 atoms): 22 to 848 s each on 16 vCPUs (AMD EPYC, Intel Xeon).", "r²SCAN+rVV10 single point on a slab in our DFT code, with a search for lower electronic states, 2 runs (84 to 92 atoms): 85 to 148 s each on 16 vCPUs (AMD EPYC).", "optB88-vdW single point on a slab in our DFT code, with a search for lower electronic states, 2 runs (84 to 92 atoms): 35 to 209 s each on 16 vCPUs (AMD EPYC, Intel Xeon).", "RPBE single point on a slab in our DFT code, with a search for lower electronic states, 2 runs (84 to 92 atoms): 26 to 43 s each on 16 vCPUs (AMD EPYC).", "searches for saddles and their ends with a learned potential, and not DFT (92 atoms): 8 s on one shared H100.", "rev-vdW-DF2 force constants of an adsorbate by finite differences in our DFT code, 2 runs (92 atoms): 461 to 866 s each on 16 vCPUs (AMD EPYC, Intel Xeon)."]}